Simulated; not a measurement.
{"formula": "BaHfS3", "space_group": "P4/mbm", "property": "relaxed structure and formation energy", "method": {"name": "r²SCAN", "program": "dft", "known_error": "On compounds other than oxides and halides in our tests, it missed measured formation enthalpies by 0.06 eV per atom and volumes by 1.6% on average. Its competing phases and elements may have used any of our builds. Put on one zero, their energies agreed within 0.13 meV per atom in nine of ten, but about one magnetic run in fifty ended in another state."}, "notes": ["A learned potential took the relaxation's first steps, and DFT finished it. No distortion of lower symmetry was looked for, except any that an order of spins or orbitals brings, so the crystal may be unstable against one.", "The values with spin–orbit coupling rest on a further run, with no atom moved. All the others leave it out.", "The hull is built from a list of measured and predicted phases of these elements, in the same method. Most of those were relaxed by a learned potential and then loosely by DFT, which in a few left the potential's cell as it was.", "In our tests the cohesive energies of 22 transition metals missed by 0.4 eV per atom on average, and a compound carries its elements' errors in proportion.", "A label such as S1 counts that element's sites, in the structure's order.", "The formation energy is relative to bcc Ba, hcp Hf and orthorhombic S₈.", "The gap in r²SCAN is typically 20 to 30% too narrow, by our tests."], "structure": {"cell": {"a": 6.971, "c": 5.08}, "sites": [["Ba", "2c", 0, 0.5, 0.5], ["Hf", "2a", 0, 0, 0], ["S", "2b", 0, 0, 0.5], ["S", "4g", 0.2019, 0.7019, 0]], "relaxed_in": "r²SCAN", "before_relaxation": {"source": "a calculated one from the Alexandria database", "space_group": "P4/mbm", "cell": {"a": 7.002, "c": 5.091}, "sites": [["Ba", "2c", 0, 0.5, 0.5], ["Hf", "2a", 0, 0, 0], ["S", "2b", 0, 0, 0.5], ["S", "4g", 0.2036, 0.7036, 0]]}}, "values": {"formation_energy_eV_per_atom": -2.129, "energy_above_hull_meV_per_atom": 11, "cohesive_energy_eV_per_atom": 5.58, "band_gap_eV": 1.16, "gap_is_direct": false, "least_direct_gap_eV": 1.38, "density_g_per_cm3": 5.54, "volume_Å3_per_atom": 24.68, "magnetic_order": "none", "formation_energy_with_spin_orbit_eV_per_atom": -2.127, "band_gap_with_spin_orbit_eV": 1.07, "least_direct_gap_with_spin_orbit_eV": 1.24, "dimensions_of_bonding": 3, "is_polar": false, "nearest_neighbours_Å": {"Hf–S": 2.51, "Ba–S": 3.23}, "neighbours": {"Ba": "12 S (4 at 3.23, 4 at 3.49 and 4 at 3.88 Å) [distorted BaS₁₂ cuboctahedron]", "Hf": "6 S (4 at 2.51 and 2 at 2.54 Å) [HfS₆ octahedron]", "S1": "2 Hf at 2.54 Å (180° apart) and 4 Ba at 3.49 Å", "S2": "2 Hf at 2.51 Å (158° apart) and 4 Ba (2 at 3.23 and 2 at 3.88 Å)"}, "lowest_mixture_of_other_formulas": [{"formula": "Ba4Hf3S10", "space_group": "I4/mmm", "share_of_atoms": 0.85, "formation_energy_eV_per_atom": -2.172, "structure_is_from": "the Materials Project"}, {"formula": "HfS2", "space_group": "P-3m1", "share_of_atoms": 0.15, "formation_energy_eV_per_atom": -1.804, "structure_is_from": "the Materials Project"}], "energy_above_that_mixture_meV_per_atom": -12}, "notes_on_the_results": {"notes": ["Through its 12 S, Ba shares faces with 6 Ba and 8 Hf, and corners with 12 Ba. Through its 6 S, Hf shares faces with 8 Ba, and corners with 6 Hf (Hf–S–Hf 158 to 180°).", "The crystal lies 11 meV per atom above another structure of this formula, one from the Materials Project in space group Pnma. That structure has a formation energy of −2.140 eV per atom and 24.7 Å³ per atom, and is listed with 20 atoms in its primitive cell. On its own mesh of k-points, that structure's gap is 1.6 eV in r²SCAN. The Materials Project or the COD lists a sample in that space group.", "No moments survive from a start with parallel spins.", "The band gap is indirect, from Z to Γ. The least direct gap lies at Γ."]}, "run_times": {"relaxation_and_ground_state": ["The learned potential PET-MAD, first guess at the structure, which DFT may not use (10 atoms): 14 s on 4 vCPUs (AMD EPYC).", "r²SCAN single point, 3 runs (10 atoms): from 7 s (24 k-points) to 14 s (160 k-points) on 4 vCPUs (AMD EPYC), summing to 32 s.", "r²SCAN relaxation (10 atoms, 48 k-points, 5 steps): 14 s on 4 vCPUs (AMD EPYC).", "r²SCAN single point with band energies, 2 runs (10 atoms, 48 k-points): 11 s (bands at 12 k-points) and 15 s (bands at 49 k-points) on 4 vCPUs (AMD EPYC).", "r²SCAN+SOC single point with band energies (10 atoms, 24 k-points, bands at 12 k-points): 7 s on 16 vCPUs (AMD EPYC).", "Together these used 7.6 vCPU-minutes."]}}